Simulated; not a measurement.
{"material": "amorphous Ta₀.₈Sc₀.₂O₁.₆₇N₀.₄₂ on Si", "family": "amorphous insulators on silicon, germanium and other cubic channels", "design": {"channel": "Si", "host": "Ta", "guest": "Sc", "share": 0.2, "nitrogen": 0.2}, "what": "one periodic stack of amorphous Ta₀.₈Sc₀.₂O₁.₆₇N₀.₄₂ and Si(001), with two interfaces", "formula": "Sc7Ta29N18O72Si88", "method": "A stack is periodic, with two abrupt interfaces on Si(001), and has no native oxide, interlayer, hydrogen or fixed charge. The insulator has just enough extra anions to take the electrons of the faces' cut bonds. The insulator was melted and quenched between the faces by the learned potential PET-MAD, with every mass set to 25 u, under restraints that keep the channel whole, its back bonds free of anions, the anions apart and the film unpolarised. Then r²SCAN relaxed it for up to about eight steps at one k-point, with the channel's inner planes held, and lined up the two sides by the potentials at their atoms. The insulator's edges are medians over 6 cells of the glass alone, which PET-MAD quenched and r²SCAN relaxed. They are from PBE0 with 1/ε∞ of exact exchange, in one snapshot of PET-MAD's zero-point and 300 K vibrations. The channel's edges are HSE06's at r²SCAN's lattice, with the valence edge raised as spin–orbit coupling raises r²SCAN's. The code is our DFT code, but for the channel's lattice and spin–orbit shift and the glass's ε∞, which are VASP's.", "check_against_measurements": {"summary": "This method failed its check, against internal photoemission from one group on 12 channels and photoemission from seven groups on silicon. Between channels, a change in the insulator's conduction edge over the channel's valence edge was 0.68 eV off (root mean square), where 0.5 was allowed and predicting no change gives 0.70. A change of insulator was 0.69 eV off for electrons, against 0.64, and 0.87 for holes, against 0.92. Without silica, both were about twice as far off as predicting no change. Against internal photoemission, the conduction edges of insulators other than silica lay 0.5 eV too low on silicon, on average, and 0.5 eV too high on germanium. Barriers for holes were 0.7 eV too high on average, and Al₂O₃'s and HfO₂'s on silicon 0.9 to 2.3 eV too high. Nine of the alloy channels weren't compared, SiGe among them. The channel's gap, which the barrier for electrons subtracts, is unchecked, as are the density, the permittivity and the bonds.", "properties": {}}, "caveats": ["The potential feels no long-range field, and it sets where the ions near the interface end up, and so the interface's dipole. Melting eight pairs again in r²SCAN moved their mean barriers by up to 0.7 eV, and the standard errors leave that out.", "A stack has a gap if r²SCAN gives it over 0.3 eV at its one k-point. The others are averaged in, and the mean is unsound if they are the majority.", "By our own rule, a cell is partly crystallised if its cations' strongest Bragg peak is over half a perfect crystal's. Glassy ones have 0.15 to 0.4 of it, and some lie between.", "The hybrid's gaps of these glasses can miss those of real films by about 2 eV either way. Silica's is 9.9 eV against a measured 8.9 (Afanas'ev and Stesmans, 2000)."], "against_photoemission": "This very pair wasn't compared. In the check's Ta₂O₅ on Si, the barrier for holes is 0.53 eV above one group's measured value. Nitrogen moves the valence edge, and this design may miss by another amount.", "this_stack": {"electron_barrier_ev": 0.084, "hole_barrier_ev": 3.038, "r2scan_gap_at_one_k_point_ev": 0.62}, "mean_of_all_stacks": {"electron_barrier_ev": 0.423, "hole_barrier_ev": 2.696, "percent_with_a_gap": 90.0}, "partly_crystallised": false, "strongest_bragg_peak_of_the_cations": 0.236, "mean_atom_of_the_channel_faces": {"bonds_to_insulator_anions": 2.0, "bonds_to_insulator_cations": 0.062, "bonds_along_the_face": 0.0, "share_with_under_four_bonds": 0.0}, "largest_force_left_ev_angstrom": 0.475, "quench_ps": 14.1, "structure_from_learned_potential": {"lattice_angstrom": [[10.88, 0.0, 0.0], [0.0, 10.88, 0.0], [0.0, 0.0, 31.974]], "sites_fractional": [["Si", 0.9822, 0.9716, 0.4242], ["Si", 0.2745, 0.2709, 0.4211], ["Si", 0.9664, 0.4943, 0.4337], ["Si", 0.2643, 0.784, 0.4275], ["Si", 0.4732, 0.9932, 0.4251], ["Si", 0.7745, 0.2728, 0.4318], ["Si", 0.4774, 0.4797, 0.4248], ["Si", 0.7632, 0.7781, 0.4303], ["Si", 0.1162, 0.3844, 0.3886], ["Si", 0.377, 0.1291, 0.3783], ["Si", 0.1204, 0.869, 0.3801], ["Si", 0.375, 0.6342, 0.3861], ["Si", 0.6279, 0.3731, 0.3857], ["Si", 0.8766, 0.1283, 0.3868], ["Si", 0.6203, 0.8784, 0.3858], ["Si", 0.8662, 0.6303, 0.3864], ["Si", 0.0011, 0.2522, 0.3428], ["Si", 0.2472, 0.999, 0.3395], ["Si", 0.9956, 0.743, 0.3401], ["Si", 0.2468, 0.5051, 0.3435], ["Si", 0.5067, 0.2535, 0.3394], ["Si", 0.7483, 0.0042, 0.3427], ["Si", 0.5014, 0.7513, 0.3415], ["Si", 0.7487, 0.5008, 0.342], ["Si", 0.125, 0.125, 0.2977], ["Si", 0.375, 0.375, 0.2977], ["Si", 0.125, 0.625, 0.2977], ["Si", 0.375, 0.875, 0.2977], ["Si", 0.625, 0.125, 0.2977], ["Si", 0.875, 0.375, 0.2977], ["Si", 0.625, 0.625, 0.2977], ["Si", 0.875, 0.875, 0.2977], ["Si", 0.0, 0.0, 0.2552], ["Si", 0.25, 0.25, 0.2552], ["Si", 0.0, 0.5, 0.2552], ["Si", 0.25, 0.75, 0.2552], ["Si", 0.5, 0.0, 0.2552], ["Si", 0.75, 0.25, 0.2552], ["Si", 0.5, 0.5, 0.2552], ["Si", 0.75, 0.75, 0.2552], ["Si", 0.125, 0.375, 0.2127], ["Si", 0.375, 0.125, 0.2127], ["Si", 0.125, 0.875, 0.2127], ["Si", 0.375, 0.625, 0.2127], ["Si", 0.625, 0.375, 0.2127], ["Si", 0.875, 0.125, 0.2127], ["Si", 0.625, 0.875, 0.2127], ["Si", 0.875, 0.625, 0.2127], ["Si", 0.0, 0.25, 0.1701], ["Si", 0.25, 0.0, 0.1701], ["Si", 0.0, 0.75, 0.1701], ["Si", 0.25, 0.5, 0.1701], ["Si", 0.5, 0.25, 0.1701], ["Si", 0.75, 0.0, 0.1701], ["Si", 0.5, 0.75, 0.1701], ["Si", 0.75, 0.5, 0.1701], ["Si", 0.125, 0.125, 0.1276], ["Si", 0.375, 0.375, 0.1276], ["Si", 0.125, 0.625, 0.1276], ["Si", 0.375, 0.875, 0.1276], ["Si", 0.625, 0.125, 0.1276], ["Si", 0.875, 0.375, 0.1276], ["Si", 0.625, 0.625, 0.1276], ["Si", 0.875, 0.875, 0.1276], ["Si", 0.0071, 0.9926, 0.0843], ["Si", 0.2589, 0.2415, 0.0841], ["Si", 0.9976, 0.5003, 0.0867], ["Si", 0.2547, 0.745, 0.0829], ["Si", 0.4999, 0.9994, 0.0861], ["Si", 0.7506, 0.2458, 0.086], ["Si", 0.5028, 0.4948, 0.0821], ["Si", 0.7496, 0.7468, 0.0849], ["Si", 0.1204, 0.3653, 0.0483], ["Si", 0.3885, 0.119, 0.0387], ["Si", 0.1273, 0.866, 0.0386], ["Si", 0.3826, 0.621, 0.0376], ["Si", 0.6242, 0.3569, 0.0402], ["Si", 0.8728, 0.1144, 0.0456], ["Si", 0.6123, 0.8634, 0.0453], ["Si", 0.8701, 0.6184, 0.0422], ["Si", 0.9799, 0.2596, 0.0055], ["Si", 0.286, 0.9669, 0.9997], ["Si", 0.0119, 0.7158, 0.9975], ["Si", 0.2201, 0.5067, 0.0069], ["Si", 0.5403, 0.209, 0.9901], ["Si", 0.7308, 0.9959, 0.007], ["Si", 0.4934, 0.7649, 0.9916], ["Si", 0.7726, 0.462, 0.002], ["O", 0.6779, 0.6332, 0.8784], ["O", 0.8713, 0.3827, 0.446], ["O", 0.0833, 0.4193, 0.6418], ["O", 0.9304, 0.6739, 0.7897], ["Ta", 0.0917, 0.6832, 0.5122], ["Ta", 0.3498, 0.6787, 0.5808], ["O", 0.3489, 0.528, 0.6084], ["N", 0.134, 0.148, 0.878], ["Ta", 0.0971, 0.9518, 0.5866], ["O", 0.8092, 0.1747, 0.7815], ["N", 0.341, 0.9189, 0.4451], ["Ta", 0.5554, 0.6127, 0.6613], ["O", 0.889, 0.7018, 0.872], ["O", 0.3371, 0.3332, 0.8771], ["O", 0.1942, 0.5962, 0.5529], ["O", 0.9108, 0.5974, 0.675], ["Ta", 0.5881, 0.7893, 0.7519], ["Sc", 0.85, 0.7503, 0.6358], ["Ta", 0.6049, 0.626, 0.5066], ["Ta", 0.1554, 0.2632, 0.7481], ["O", 0.4637, 0.0349, 0.6132], ["N", 0.6506, 0.1002, 0.9756], ["O", 0.4075, 0.6755, 0.7794], ["N", 0.3857, 0.8679, 0.9739], ["N", 0.0374, 0.2896, 0.8], ["O", 0.4627, 0.7372, 0.6259], ["O", 0.9274, 0.3816, 0.5581], ["O", 0.8828, 0.3656, 0.99], ["Ta", 0.3235, 0.7913, 0.813], ["Ta", 0.2316, 0.0297, 0.4787], ["O", 0.9073, 0.0312, 0.7085], ["O", 0.0006, 0.1035, 0.582], ["O", 0.6692, 0.1568, 0.6537], ["O", 0.2283, 0.0417, 0.959], ["N", 0.0132, 0.8981, 0.635], ["N", 0.1986, 0.7346, 0.4737], ["O", 0.2421, 0.9248, 0.6902], ["Ta", 0.3496, 0.9619, 0.7398], ["N", 0.7033, 0.7281, 0.4752], ["O", 0.5703, 0.2735, 0.7289], ["N", 0.2193, 0.8931, 0.7759], ["O", 0.744, 0.8841, 0.6262], ["O", 0.5333, 0.0594, 0.4665], ["O", 0.132, 0.4355, 0.8708], ["Ta", 0.6216, 0.1215, 0.5147], ["O", 0.0331, 0.8192, 0.718], ["Ta", 0.7989, 0.6226, 0.8256], ["Ta", 0.8122, 0.5099, 0.5862], ["Ta", 0.3244, 0.5382, 0.7416], ["N", 0.6358, 0.6874, 0.7042], ["O", 0.193, 0.6349, 0.9119], ["N", 0.8157, 0.4529, 0.8123], ["O", 0.2558, 0.1958, 0.466], ["O", 0.4574, 0.9005, 0.7848], ["Ta", 0.6661, 0.3033, 0.6819], ["O", 0.1251, 0.123, 0.7144], ["O", 0.9567, 0.7378, 0.9504], ["O", 0.5091, 0.2277, 0.8214], ["O", 0.0161, 0.3816, 0.7295], ["Ta", 0.0762, 0.0692, 0.9237], ["O", 0.0005, 0.567, 0.4789], ["O", 0.0541, 0.8332, 0.544], ["O", 0.9021, 0.0574, 0.9113], ["O", 0.4005, 0.5912, 0.6933], ["Ta", 0.4911, 0.2303, 0.8839], ["O", 0.8757, 0.8759, 0.4408], ["O", 0.5754, 0.4343, 0.66], ["Ta", 0.1672, 0.2812, 0.8433], ["O", 0.3703, 0.3774, 0.4342], ["Sc", 0.3302, 0.9305, 0.9133], ["Ta", 0.8419, 0.0096, 0.7621], ["O", 0.4913, 0.2703, 0.9469], ["N", 0.7369, 0.182, 0.5649], ["O", 0.4171, 0.0806, 0.8932], ["O", 0.3889, 0.1249, 0.7365], ["O", 0.9592, 0.9177, 0.7903], ["N", 0.8284, 0.3613, 0.6327], ["O", 0.4715, 0.1761, 0.5413], ["Ta", 0.8816, 0.2378, 0.5862], ["O", 0.6952, 0.8968, 0.8935], ["O", 0.6382, 0.977, 0.5422], ["O", 0.4227, 0.5571, 0.9111], ["N", 0.2692, 0.2326, 0.7962], ["O", 0.5919, 0.3925, 0.8841], ["O", 0.6581, 0.1605, 0.8878], ["Ta", 0.8813, 0.3357, 0.7761], ["O", 0.462, 0.8727, 0.7046], ["O", 0.7269, 0.2102, 0.4754], ["O", 0.1298, 0.9036, 0.9059], ["O", 0.2742, 0.2748, 0.5882], ["Sc", 0.1976, 0.4373, 0.5951], ["N", 0.2721, 0.3753, 0.7263], ["Ta", 0.0638, 0.9623, 0.6888], ["O", 0.2295, 0.0372, 0.6182], ["Sc", 0.062, 0.74, 0.8917], ["O", 0.2539, 0.8168, 0.5967], ["O", 0.1184, 0.6103, 0.9946], ["O", 0.8037, 0.3585, 0.7161], ["Sc", 0.7696, 0.7594, 0.9257], ["O", 0.2493, 0.4284, 0.9635], ["O", 0.3774, 0.8215, 0.8663], ["Ta", 0.9438, 0.4358, 0.6758], ["Ta", 0.5936, 0.5318, 0.9143], ["O", 0.7162, 0.5043, 0.9568], ["O", 0.7052, 0.6087, 0.6221], ["O", 0.7047, 0.5178, 0.5415], ["Ta", 0.2638, 0.4826, 0.9084], ["O", 0.4372, 0.4483, 0.7785], ["N", 0.073, 0.0083, 0.4656], ["O", 0.2442, 0.029, 0.5401], ["O", 0.7863, 0.9118, 0.9681], ["Sc", 0.6595, 0.0264, 0.6059], ["Ta", 0.4365, 0.2751, 0.7717], ["Ta", 0.0719, 0.7651, 0.7748], ["O", 0.4651, 0.6987, 0.539], ["Sc", 0.3696, 0.8991, 0.6444], ["O", 0.1743, 0.6291, 0.7523], ["Ta", 0.3452, 0.1245, 0.5789], ["Ta", 0.7329, 0.0417, 0.92], ["N", 0.7017, 0.9166, 0.7536], ["O", 0.1548, 0.7329, 0.8301], ["O", 0.6678, 0.6926, 0.7949], ["O", 0.9212, 0.6372, 0.5856], ["O", 0.5893, 0.7093, 0.9559], ["O", 0.0391, 0.1944, 0.9652], ["N", 0.528, 0.522, 0.4716]]}, "structure_after_r2scan": {"lattice_angstrom": [[10.88, 0.0, 0.0], [0.0, 10.88, 0.0], [0.0, 0.0, 31.974]], "sites_fractional": [["Si", 0.9816, 0.9757, 0.4227], ["Si", 0.2745, 0.2753, 0.4197], ["Si", 0.9656, 0.496, 0.4332], ["Si", 0.2594, 0.7864, 0.4279], ["Si", 0.4675, 0.9947, 0.4239], ["Si", 0.7711, 0.2768, 0.4295], ["Si", 0.4769, 0.4831, 0.4223], ["Si", 0.7638, 0.7822, 0.4283], ["Si", 0.115, 0.3875, 0.3886], ["Si", 0.3743, 0.1318, 0.3775], ["Si", 0.1192, 0.8713, 0.3795], ["Si", 0.3711, 0.6372, 0.3858], ["Si", 0.6267, 0.3763, 0.3841], ["Si", 0.8751, 0.1316, 0.3863], ["Si", 0.6181, 0.881, 0.3855], ["Si", 0.8665, 0.6323, 0.3862], ["Si", 0.0015, 0.2535, 0.3424], ["Si", 0.2474, 0.9991, 0.3389], ["Si", 0.9959, 0.7435, 0.3397], ["Si", 0.2463, 0.5057, 0.3429], ["Si", 0.5066, 0.2537, 0.3387], ["Si", 0.7481, 0.0051, 0.3423], ["Si", 0.5008, 0.7518, 0.3412], ["Si", 0.7504, 0.502, 0.3413], ["Si", 0.125, 0.125, 0.2977], ["Si", 0.375, 0.375, 0.2977], ["Si", 0.125, 0.625, 0.2977], ["Si", 0.375, 0.875, 0.2977], ["Si", 0.625, 0.125, 0.2977], ["Si", 0.875, 0.375, 0.2977], ["Si", 0.625, 0.625, 0.2977], ["Si", 0.875, 0.875, 0.2977], ["Si", 0.0, 0.0, 0.2552], ["Si", 0.25, 0.25, 0.2552], ["Si", 0.0, 0.5, 0.2552], ["Si", 0.25, 0.75, 0.2552], ["Si", 0.5, 0.0, 0.2552], ["Si", 0.75, 0.25, 0.2552], ["Si", 0.5, 0.5, 0.2552], ["Si", 0.75, 0.75, 0.2552], ["Si", 0.125, 0.375, 0.2127], ["Si", 0.375, 0.125, 0.2127], ["Si", 0.125, 0.875, 0.2127], ["Si", 0.375, 0.625, 0.2127], ["Si", 0.625, 0.375, 0.2127], ["Si", 0.875, 0.125, 0.2127], ["Si", 0.625, 0.875, 0.2127], ["Si", 0.875, 0.625, 0.2127], ["Si", 0.0, 0.25, 0.1701], ["Si", 0.25, 0.0, 0.1701], ["Si", 0.0, 0.75, 0.1701], ["Si", 0.25, 0.5, 0.1701], ["Si", 0.5, 0.25, 0.1701], ["Si", 0.75, 0.0, 0.1701], ["Si", 0.5, 0.75, 0.1701], ["Si", 0.75, 0.5, 0.1701], ["Si", 0.125, 0.125, 0.1276], ["Si", 0.375, 0.375, 0.1276], ["Si", 0.125, 0.625, 0.1276], ["Si", 0.375, 0.875, 0.1276], ["Si", 0.625, 0.125, 0.1276], ["Si", 0.875, 0.375, 0.1276], ["Si", 0.625, 0.625, 0.1276], ["Si", 0.875, 0.875, 0.1276], ["Si", 0.0049, 0.9976, 0.0842], ["Si", 0.257, 0.2446, 0.0839], ["Si", 0.0005, 0.5003, 0.0858], ["Si", 0.2515, 0.7492, 0.0837], ["Si", 0.5003, 0.9979, 0.0862], ["Si", 0.7489, 0.2515, 0.0843], ["Si", 0.5036, 0.4965, 0.0817], ["Si", 0.7499, 0.7474, 0.0849], ["Si", 0.1242, 0.3694, 0.0448], ["Si", 0.3901, 0.123, 0.0401], ["Si", 0.1296, 0.8758, 0.0388], ["Si", 0.3792, 0.6269, 0.0397], ["Si", 0.6297, 0.3706, 0.0356], ["Si", 0.8758, 0.1226, 0.0441], ["Si", 0.6134, 0.8632, 0.0443], ["Si", 0.8786, 0.6278, 0.0418], ["Si", 0.977, 0.2722, 0.0025], ["Si", 0.2837, 0.9798, 0.9997], ["Si", 0.0249, 0.7253, 0.9977], ["Si", 0.2276, 0.5141, 0.0048], ["Si", 0.5446, 0.2056, 0.9928], ["Si", 0.7364, 0.9967, 0.0082], ["Si", 0.4797, 0.7699, 0.9934], ["Si", 0.782, 0.4859, 0.9975], ["O", 0.6912, 0.6392, 0.8727], ["O", 0.868, 0.3854, 0.4446], ["O", 0.0844, 0.441, 0.639], ["O", 0.9477, 0.707, 0.7876], ["Ta", 0.0863, 0.687, 0.5132], ["Ta", 0.355, 0.6932, 0.5783], ["O", 0.3581, 0.5471, 0.6096], ["N", 0.1343, 0.1804, 0.8746], ["Ta", 0.0849, 0.9683, 0.5842], ["O", 0.8306, 0.198, 0.7764], ["N", 0.3368, 0.9206, 0.445], ["Ta", 0.5752, 0.6306, 0.6572], ["O", 0.9036, 0.7193, 0.8707], ["O", 0.3473, 0.3465, 0.8769], ["O", 0.2002, 0.6076, 0.5533], ["O", 0.9262, 0.6291, 0.6725], ["Ta", 0.6311, 0.8165, 0.7413], ["Sc", 0.8557, 0.7661, 0.6313], ["Ta", 0.6058, 0.6321, 0.5042], ["Ta", 0.1752, 0.2955, 0.7428], ["O", 0.461, 0.0504, 0.6145], ["N", 0.6554, 0.0986, 0.9764], ["O", 0.3872, 0.65, 0.7929], ["N", 0.3819, 0.8796, 0.9743], ["N", 0.0585, 0.3151, 0.7956], ["O", 0.4817, 0.7497, 0.6215], ["O", 0.9176, 0.375, 0.56], ["O", 0.8821, 0.3787, 0.985], ["Ta", 0.3398, 0.798, 0.8157], ["Ta", 0.2316, 0.0355, 0.4792], ["O", 0.9445, 0.0706, 0.701], ["O", 0.9753, 0.1086, 0.5826], ["O", 0.7193, 0.1807, 0.6447], ["O", 0.2274, 0.0548, 0.958], ["N", 0.0188, 0.9017, 0.6335], ["N", 0.1908, 0.738, 0.474], ["O", 0.2728, 0.9421, 0.6901], ["Ta", 0.3782, 0.9671, 0.7401], ["N", 0.7056, 0.7348, 0.4742], ["O", 0.5931, 0.2696, 0.7239], ["N", 0.2481, 0.9089, 0.7758], ["O", 0.7479, 0.8994, 0.6215], ["O", 0.5246, 0.0638, 0.4653], ["O", 0.1517, 0.466, 0.8648], ["Ta", 0.6108, 0.1322, 0.5124], ["O", 0.0642, 0.861, 0.7153], ["Ta", 0.8145, 0.6486, 0.8227], ["Ta", 0.8206, 0.5194, 0.58], ["Ta", 0.3418, 0.5612, 0.7392], ["N", 0.675, 0.7105, 0.6946], ["O", 0.2091, 0.6619, 0.9119], ["N", 0.8355, 0.4811, 0.8082], ["O", 0.2527, 0.1999, 0.4644], ["O", 0.4842, 0.8731, 0.7787], ["Ta", 0.685, 0.322, 0.6789], ["O", 0.1622, 0.1514, 0.7098], ["O", 0.9783, 0.7544, 0.9492], ["O", 0.5345, 0.2598, 0.825], ["O", 0.0247, 0.4012, 0.7255], ["Ta", 0.0822, 0.0911, 0.92], ["O", 0.0005, 0.5656, 0.4791], ["O", 0.054, 0.8438, 0.5432], ["O", 0.9098, 0.0609, 0.9099], ["O", 0.4264, 0.6335, 0.6953], ["Ta", 0.4959, 0.2406, 0.8895], ["O", 0.8763, 0.8795, 0.4394], ["O", 0.5848, 0.4517, 0.6606], ["Ta", 0.1863, 0.3094, 0.8404], ["O", 0.3737, 0.3781, 0.4337], ["Sc", 0.335, 0.9446, 0.9135], ["Ta", 0.8775, 0.0414, 0.7544], ["O", 0.4785, 0.25, 0.9496], ["N", 0.7216, 0.2002, 0.5615], ["O", 0.4104, 0.0947, 0.8879], ["O", 0.4228, 0.1269, 0.7468], ["O", 0.9862, 0.9518, 0.7858], ["N", 0.8254, 0.3978, 0.6326], ["O", 0.4569, 0.1778, 0.5403], ["Ta", 0.8555, 0.2418, 0.5923], ["O", 0.706, 0.8913, 0.8968], ["O", 0.6356, 0.9887, 0.5403], ["O", 0.4331, 0.5806, 0.892], ["N", 0.2939, 0.2802, 0.7907], ["O", 0.5965, 0.4014, 0.902], ["O", 0.6564, 0.1563, 0.89], ["Ta", 0.9009, 0.36, 0.773], ["O", 0.4971, 0.8949, 0.6998], ["O", 0.7178, 0.215, 0.4726], ["O", 0.1424, 0.9286, 0.8996], ["O", 0.2779, 0.2881, 0.59], ["Sc", 0.2101, 0.4544, 0.5961], ["N", 0.2713, 0.4162, 0.7165], ["Ta", 0.097, 0.9926, 0.6807], ["O", 0.2078, 0.0558, 0.6214], ["Sc", 0.0771, 0.7619, 0.89], ["O", 0.2705, 0.8345, 0.5961], ["O", 0.123, 0.6135, 0.9914], ["O", 0.8117, 0.3872, 0.7143], ["Sc", 0.7992, 0.7572, 0.9276], ["O", 0.2766, 0.4543, 0.9596], ["O", 0.3957, 0.8386, 0.8673], ["Ta", 0.949, 0.4659, 0.6734], ["Ta", 0.597, 0.5649, 0.9133], ["O", 0.7461, 0.5611, 0.9533], ["O", 0.7121, 0.6237, 0.6152], ["O", 0.7082, 0.5196, 0.5371], ["Ta", 0.2806, 0.5104, 0.9041], ["O", 0.4725, 0.4569, 0.7637], ["N", 0.0764, 0.0097, 0.4638], ["O", 0.2338, 0.0415, 0.542], ["O", 0.7969, 0.913, 0.9695], ["Sc", 0.6573, 0.0365, 0.6021], ["Ta", 0.4704, 0.287, 0.7735], ["Ta", 0.0929, 0.7914, 0.7715], ["O", 0.4637, 0.7088, 0.5348], ["Sc", 0.391, 0.9021, 0.6443], ["O", 0.1875, 0.6601, 0.7469], ["Ta", 0.3367, 0.1341, 0.5807], ["Ta", 0.7402, 0.0397, 0.9213], ["N", 0.7385, 0.9462, 0.7428], ["O", 0.1656, 0.7556, 0.8283], ["O", 0.6921, 0.7183, 0.7872], ["O", 0.9296, 0.6476, 0.5777], ["O", 0.555, 0.6988, 0.9551], ["O", 0.0392, 0.2113, 0.9615], ["N", 0.5299, 0.5305, 0.4685]]}, "definitions": "The barrier for holes is the channel's valence edge less the insulator's, and that for electrons is the insulator's conduction edge less the channel's. By our own rule, the glass's valence edge passes over one filled level for every 20 anions, which in oxides usually puts it 0.2 to 0.7 eV under the highest, and with nitrogen can put it further. Its conduction edge passes over up to as many empty levels that are spread over fewer than ten atoms.", "run_times": ["r²SCAN and HSE06 on the channel's crystal in our DFT code (8 atoms): 26 s on 16 vCPUs (Intel Xeon).", "melt, quench and vibrations of the glass with PET-MAD, 6 runs (96 atoms): 1,120 to 2,317 s each on 4 vCPUs (AMD EPYC, Intel Xeon).", "r²SCAN relaxation of the glass in our DFT code, 6 runs (96 atoms): 196 to 384 s each on 16 vCPUs (AMD EPYC, Intel Xeon).", "levels of the glass in our DFT code, once with HSE06 and twice with dielectric-dependent PBE0, 6 runs (96 atoms): 262 to 320 s each on 16 vCPUs (AMD EPYC, Intel Xeon).", "melt and quench of the insulator on the channel with PET-MAD, 10 runs (214 atoms): 662 to 1,153 s each on 16 vCPUs (AMD EPYC, Intel Xeon).", "r²SCAN relaxation of the stack in our DFT code, 10 runs (214 atoms): 136 to 565 s each on 16 vCPUs (AMD EPYC, Intel Xeon)."]}